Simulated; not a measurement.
{"material": "amorphous Ge₄₃Se₅₇", "family": "selector and phase-change alloys", "design": {"base": "Ge", "second": "Se", "second_percent": 57, "third": null, "third_percent": 0, "fourth": null, "fourth_percent": 0}, "nominal_atomic_percent": {"Ge": 43.0, "Se": 57.0}, "method": "One cell of this glass, which learned potentials quenched from the melt and DFT then relaxed. One cell's values scatter about the glass's. The melts were cooled under a load, which was chosen to bring six trial glasses near their measured densities. So fast a quench leaves more disorder than a real glass has, and the composition may really crystallise or unmix. VASP then calculated the cells in r²SCAN+rVV10 at one k-point, without spin. A cell counts as relaxed if no force is over 0.15 eV/Å. A learned potential proposes how the ions follow a strain or a field, and directions in which it slides are pinned. That can leave one cell's modulus a fifth too high. The moduli are Voigt's averages, an upper bound. Neighbours are counted within 0.4 Å of the sum of their covalent radii but not across four-membered rings, and their means are over the atoms. The mean bond length averages each kind of bond's median. The formation energy is from the elements' crystals and molecules, whose runs had their own cutoff and k-meshes, with no correction. The electrons' responses are plain r²SCAN's. The spectrum is of independent electrons on a finer mesh, with the empty bands raised by HSE06's shift. Tauc's line is fitted where α is 100,000 to 400,000 per cm. The index is at 1550 nm, from that spectrum alone. The index leaves out the defects' absorption, below the Tauc gap or under 0.25 eV in r²SCAN. A nearly gapless cell's index can be a fifth from the others'.", "check_against_measurements": {"summary": "Against measurements on chalcogenide films and glasses, this method's mean error, and its root-mean-square error in a change, were: density 3% low and 4% (32 cases, and 1 with no value); Young's modulus 14% low and 20% (32 cases); index 7% high and 11% (18 cases); dielectric constant κ 4% high and 24% (8 cases, and 2 with no value); Tauc gap 22% low and 29% (27 cases). Over amorphous materials of all sorts, they were 1% high and 2% for 50 bond lengths, and 1% high and 13% for 53 coordination numbers. Between like materials the Tauc gap did no better than predicting no change. There were too few cases to judge dielectric constant κ. No formation energy or thermal conductivity was compared.", "properties": {"density": {"bar": "met", "least_change_taken_as_resolved": "10%"}, "Young's modulus": {"bar": "missed, with an error in a change of 20%, against a bar of 13% and 44% for predicting no change", "least_change_taken_as_resolved": "22%"}, "refractive index": {"bar": "missed, with an error in a change of 11%, against a bar of 3.5% and 22% for predicting no change", "least_change_taken_as_resolved": "13%"}, "mean bond length": {"bar": "missed, with an error in a change of 2.7% among films, against a bar of 2% and 22% for predicting no change", "least_change_taken_as_resolved": "4%"}, "mean coordination number": {"bar": "missed, with an error in a change of 13% (15% among films), against a bar of 10% and 69% for predicting no change", "least_change_taken_as_resolved": "17%"}}, "failed": {"Tauc gap, between like materials": "an error in a change of 29%, against a bar of 9% and 24% for predicting no change"}}, "atoms_in_the_cell": {"Ge": 43, "Se": 57}, "density_g_per_cm3": 4.664, "youngs_modulus_gpa": 27.062, "mean_coordination": 2.8, "mean_bond_length_angstrom": 2.452, "formation_energy_ev_per_atom": -0.167, "static_dielectric_constant": 19.597, "refractive_index": 3.126, "tauc_gap_ev": 1.137, "bulk_modulus_gpa": 20.814, "shear_modulus_gpa": 10.544, "electronic_dielectric_constant": 9.135, "hse06_gap_between_levels_at_gamma_ev": 1.057, "failures": [], "structure_from_the_learned_potential": {"cubic_cell_side_angstrom": 13.864, "positions_angstrom": {"Ge": [[0.959, 12.647, 2.463], [2.146, 3.962, 6.564], [6.646, 4.825, 12.433], [7.18, 10.679, 10.441], [6.346, 12.444, 4.403], [9.065, 4.395, 9.779], [10.376, 5.388, 6.769], [7.207, 7.454, 11.756], [12.072, 9.545, 6.636], [10.592, 13.586, 0.298], [1.878, 9.39, 7.698], [10.281, 3.783, 2.029], [3.191, 6.176, 11.855], [12.661, 0.853, 8.104], [8.384, 1.013, 2.701], [12.152, 3.816, 5.832], [13.6, 13.441, 11.508], [0.343, 8.053, 12.839], [6.273, 13.353, 0.397], [9.612, 7.463, 0.304], [0.594, 11.361, 12.938], [10.883, 2.568, 10.75], [0.204, 3.38, 2.671], [0.898, 7.379, 5.778], [3.446, 0.934, 7.36], [3.872, 3.983, 0.48], [2.074, 2.863, 4.261], [6.619, 1.45, 8.06], [1.202, 11.142, 5.807], [2.768, 1.095, 0.339], [1.746, 13.6, 5.975], [3.568, 9.712, 11.273], [11.436, 9.462, 0.232], [13.559, 2.758, 13.526], [6.984, 6.239, 1.87], [9.083, 11.247, 2.273], [5.796, 12.022, 7.482], [13.019, 9.77, 3.161], [3.771, 5.914, 4.198], [5.726, 3.426, 9.631], [8.792, 8.007, 8.297], [7.1, 4.848, 6.615], [10.495, 11.953, 9.297]], "Se": [[6.054, 9.899, 8.462], [4.88, 1.027, 12.989], [13.13, 7.664, 1.043], [8.955, 9.206, 10.936], [1.93, 10.58, 3.572], [4.11, 7.634, 10.246], [12.728, 2.935, 9.21], [12.687, 11.497, 5.373], [12.286, 4.78, 3.47], [4.08, 3.744, 3.244], [2.372, 9.286, 13.382], [13.669, 1.159, 5.917], [2.368, 2.695, 8.549], [13.426, 9.191, 8.495], [10.761, 6.499, 8.849], [6.746, 5.646, 9.072], [11.74, 3.901, 12.626], [11.228, 0.166, 11.575], [8.397, 1.211, 0.337], [3.833, 6.478, 0.247], [7.398, 2.775, 11.296], [4.426, 11.636, 5.581], [9.185, 11.523, 13.781], [12.777, 9.566, 11.751], [8.953, 2.897, 3.947], [3.801, 5.695, 6.572], [7.692, 12.912, 6.339], [2.605, 12.53, 0.64], [0.149, 5.229, 6.92], [1.158, 1.582, 12.051], [0.222, 13.154, 9.147], [8.142, 12.745, 9.946], [10.49, 0.052, 7.756], [5.683, 7.211, 3.649], [1.665, 6.661, 3.509], [8.625, 6.72, 5.84], [4.803, 13.635, 9.03], [12.371, 7.747, 5.076], [6.879, 10.648, 2.989], [10.358, 9.407, 2.911], [9.031, 3.342, 7.438], [6.033, 0.54, 3.001], [5.189, 1.943, 6.121], [9.848, 10.092, 7.21], [3.942, 3.953, 11.446], [13.091, 1.445, 1.634], [12.853, 11.548, 1.058], [0.816, 6.137, 11.526], [0.948, 4.508, 0.716], [9.87, 13.174, 3.455], [2.353, 11.076, 9.886], [5.573, 10.698, 12.23], [9.339, 6.145, 2.464], [6.586, 4.061, 0.971], [2.698, 0.576, 3.906], [9.141, 5.853, 12.335], [7.208, 8.187, 0.46]]}}, "structure_relaxed_by_dft": {"cubic_cell_side_angstrom": 13.95, "positions_angstrom": {"Ge": [[0.948, 12.762, 2.57], [2.081, 3.953, 6.536], [6.747, 4.967, 12.52], [7.269, 10.745, 10.462], [6.435, 12.448, 4.431], [9.112, 4.374, 10.003], [10.439, 5.391, 6.96], [7.364, 7.649, 11.968], [12.16, 9.559, 6.606], [10.631, 13.737, 0.273], [1.977, 9.44, 7.685], [10.23, 3.799, 2.143], [3.258, 6.243, 11.882], [12.754, 0.849, 8.168], [8.414, 0.993, 2.764], [12.12, 3.775, 5.934], [13.647, 13.503, 11.616], [0.438, 8.205, 12.779], [6.316, 13.51, 0.449], [9.812, 7.548, 0.578], [0.715, 11.517, 13.039], [10.891, 2.552, 10.804], [0.115, 3.391, 2.712], [0.795, 7.386, 5.75], [3.481, 0.886, 7.413], [3.916, 4.036, 0.41], [2.035, 2.883, 4.246], [6.613, 1.505, 8.152], [1.248, 11.171, 5.814], [2.753, 1.139, 0.453], [1.761, 13.639, 6.07], [3.633, 9.774, 11.181], [11.593, 9.644, 13.872], [13.612, 2.784, 13.613], [6.971, 6.296, 1.903], [9.153, 11.327, 2.209], [5.897, 12.088, 7.535], [13.104, 9.789, 3.043], [3.72, 5.902, 4.162], [5.725, 3.454, 9.745], [8.942, 8.012, 8.447], [7.143, 4.819, 6.768], [10.6, 12.012, 9.323]], "Se": [[6.203, 9.927, 8.453], [4.918, 1.16, 13.208], [13.231, 7.809, 0.856], [9.059, 9.355, 11.146], [2.017, 10.671, 3.584], [4.195, 7.67, 10.234], [12.807, 2.905, 9.327], [12.81, 11.504, 5.338], [12.254, 4.754, 3.563], [4.047, 3.741, 3.193], [2.506, 9.364, 13.321], [13.773, 1.137, 5.98], [2.325, 2.664, 8.513], [13.591, 9.151, 8.405], [10.95, 6.558, 8.971], [6.662, 5.65, 9.17], [11.774, 3.875, 12.69], [11.216, 0.136, 11.646], [8.425, 1.292, 0.403], [3.875, 6.551, 0.2], [7.43, 2.825, 11.395], [4.511, 11.668, 5.628], [9.217, 11.698, 13.818], [13.009, 9.777, 11.667], [8.944, 2.838, 4.078], [3.763, 5.676, 6.539], [7.789, 12.936, 6.347], [2.643, 12.663, 0.747], [0.078, 5.215, 6.945], [1.159, 1.587, 12.195], [0.166, 13.193, 9.231], [8.216, 12.807, 9.881], [10.596, 0.028, 7.782], [5.602, 7.259, 3.629], [1.574, 6.572, 3.486], [8.662, 6.761, 6.069], [4.854, 13.698, 9.105], [12.352, 7.763, 5.027], [6.954, 10.689, 2.957], [10.456, 9.503, 2.871], [9.091, 3.334, 7.642], [6.074, 0.491, 3.069], [5.212, 1.889, 6.159], [9.955, 10.103, 7.284], [3.865, 3.974, 11.441], [13.09, 1.471, 1.645], [12.92, 11.652, 0.953], [0.879, 6.228, 11.548], [0.873, 4.536, 0.771], [9.928, 13.228, 3.452], [2.46, 11.127, 9.713], [5.59, 10.818, 12.176], [9.249, 6.115, 2.681], [6.575, 4.129, 0.979], [2.676, 0.575, 3.978], [9.155, 5.934, 12.552], [7.345, 8.311, 0.608]]}}, "run_times": ["melt and quench on a learned NEP in LAMMPS, and an anneal on PET-MAD-S 1.6, 6 runs (100 atoms): 814 to 898 s each on 4 vCPUs (Intel Xeon).", "r²SCAN+rVV10 relaxation in VASP, 6 runs (100 atoms): 328 to 1,260 s each on 16 vCPUs (AMD EPYC, Intel Xeon).", "r²SCAN response to a field in VASP, 4 runs (100 atoms): 1,115 to 2,307 s each on 16 vCPUs (AMD EPYC, Intel Xeon).", "r²SCAN+rVV10 force constants in VASP, 4 runs (100 atoms): 398 to 4,824 s each on 16 vCPUs (AMD EPYC, Intel Xeon).", "r²SCAN+rVV10 elastic constants in VASP, 6 runs (100 atoms): 654 to 1,059 s each on 16 vCPUs (AMD EPYC, Intel Xeon).", "HSE06 levels in VASP, 4 runs (100 atoms): 117 to 226 s each on 16 vCPUs (AMD EPYC, Intel Xeon).", "r²SCAN optical spectrum in VASP, 4 runs (100 atoms): 336 to 565 s each on 16 vCPUs (AMD EPYC, Intel Xeon)."]}